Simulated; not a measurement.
{"formula": "Ba2Cu2HfS5", "space_group": "C2/m", "property": "Seebeck coefficient against doping and temperature", "of": {"carriers": "electrons"}, "method": {"name": "Boltzmann equation at a constant relaxation time, on r²SCAN's bands with spin–orbit coupling", "program": "The DFT code and BoltzTraP2 26.3.1", "known_error": "In our tests on 18 doped crystals with gaps under 1 eV in r²SCAN, it missed 76 measured coefficients by 24 μV/K in the median, and nine in ten by under 100."}, "notes": ["BoltzTraP2 interpolated the bands from 198 k-points that symmetry leaves distinct, and misses further points near the edges by about 1 meV.", "The undoped values hang on the gap, and the coefficient above all on the assumption that electrons and holes have the same relaxation time. At 300 K they hold only for a perfect crystal, since a real one's defects can outnumber so few carriers.", "Each mass is that of one parabolic band with as many electrons and the same conductivity or Seebeck coefficient. Those are of the electrons alone, and count the undoped crystal's own among them.", "While one sign of carrier conducts, the coefficient depends on how the relaxation time changes with energy, and not on its length. The second set of values has scattering in proportion to the density of states, which in doped crystals missed measurements by more, nearly always falling short, and sometimes had the wrong sign.", "Doping only moves the Fermi level in the static crystal's bands, which is crude at 10²¹ per cm³. Phonon drag and polarons are left out, and whether the crystal can be so doped or so heated isn't calculated.", "The remaining notes are on the crystal's structure and ground state.", "r²SCAN puts Cu's and Ag's filled d levels too high, so such a compound's gap is typically 0.6 to 1.1 eV too narrow, and can close."], "caution": "Some of these results are doubtful; see the notes after them.", "values": {"net_doping_per_cm3": [1e+18, 1e+19, 1e+20, 1e+21], "seebeck_coefficient_microvolt_per_K": {"300 K": [-454, -262, -106, -30], "600 K": [-274, -356, -187, -53], "900 K": [-128, -229, -231, -71]}, "seebeck_coefficient_with_scattering_by_density_of_states_microvolt_per_K": {"300 K": [-391, -201, -52, -39], "600 K": [-277, -284, -115, -63], "900 K": [-176, -226, -170, -80]}, "seebeck_coefficient_by_axis_microvolt_per_K": {"best conducting": {"300 K": [-462, -269, -115, -35], "600 K": [-330, -373, -202, -60], "900 K": [-212, -287, -248, -78]}, "second": {"300 K": [-438, -244, -81, 23], "600 K": [-203, -311, -136, 25], "900 K": [44, -90, -162, 16]}, "third": {"300 K": [-450, -257, -95, 22], "600 K": [-15, -314, -153, 21], "900 K": [117, -2, -171, 11]}}, "conductivity_over_relaxation_time_1e18_per_ohm_m_s": {"300 K": [0.051, 0.5, 4.5, 30], "600 K": [0.1, 0.44, 4.0, 29], "900 K": [0.6, 0.75, 3.7, 28]}, "conductivity_over_relaxation_time_by_axis_1e18_per_ohm_m_s": {"best conducting": {"300 K": [0.1, 0.99, 9.5, 81], "600 K": [0.2, 0.95, 9.1, 79], "900 K": [1.3, 1.6, 8.7, 76]}, "second": {"300 K": [0.043, 0.41, 3.1, 5.6], "600 K": [0.069, 0.29, 2.3, 5.2], "900 K": [0.39, 0.43, 1.7, 4.8]}, "third": {"300 K": [0.01, 0.1, 0.87, 2.2], "600 K": [0.025, 0.082, 0.69, 2.0], "900 K": [0.16, 0.16, 0.53, 1.8]}}, "undoped_seebeck_coefficient_microvolt_per_K": {"300 K": -160, "600 K": -125, "900 K": -112}, "undoped_seebeck_coefficient_with_scattering_by_density_of_states_microvolt_per_K": {"300 K": -246, "600 K": -176, "900 K": -167}, "undoped_seebeck_coefficient_by_axis_microvolt_per_K": {"best conducting": {"300 K": -186, "600 K": -200, "900 K": -199}, "second": {"300 K": -257, "600 K": -42, "900 K": 62}, "third": {"300 K": 229, "600 K": 162, "900 K": 130}}, "undoped_conductivity_over_relaxation_time_1e18_per_ohm_m_s": {"300 K": 0.00056, "600 K": 0.084, "900 K": 0.6}, "undoped_conductivity_over_relaxation_time_by_axis_1e18_per_ohm_m_s": {"best conducting": {"300 K": 0.0011, "600 K": 0.17, "900 K": 1.2}, "second": {"300 K": 0.00042, "600 K": 0.06, "900 K": 0.39}, "third": {"300 K": 0.00018, "600 K": 0.026, "900 K": 0.16}}, "undoped_carriers_of_each_sign_per_cm3": {"300 K": 6500000000000000.0, "600 K": 1.2e+18, "900 K": 1e+19}, "fermi_level_above_the_conduction_band_bottom_eV": {"300 K": [-0.07, -0.01, 0.09, 0.32], "600 K": [-0.17, -0.08, 0.06, 0.32], "900 K": [-0.18, -0.15, 0.01, 0.31]}, "conductivity_mass_in_electron_masses": {"300 K": [0.55, 0.56, 0.63, 0.95], "600 K": [0.65, 0.65, 0.7, 0.98], "900 K": [0.75, 0.75, 0.78, 1.0]}, "seebeck_mass_in_electron_masses": {"300 K": [0.74, 0.75, 0.83, 0.99], "600 K": [0.86, 0.86, 0.92, 0.89], "900 K": [0.92, 0.92, 0.94, 0.81]}, "highest_power_factor_over_relaxation_time_1e10_W_per_m_K2_s": {"300 K": 5.1, "600 K": 15, "900 K": 24}, "doping_at_that_power_factor_per_cm3": {"300 K": 3e+20, "600 K": 3e+20, "900 K": 3e+20}, "seebeck_coefficient_at_that_power_factor_microvolt_per_K": {"300 K": -63, "600 K": -130, "900 K": -156}, "with_a_coefficient_of_at_least_100_microvolt_per_K": {"highest_power_factor_over_relaxation_time_1e10_W_per_m_K2_s": {"300 K": 5.1}, "doping_at_that_power_factor_per_cm3": {"300 K": 9e+19}, "seebeck_coefficient_at_that_power_factor_microvolt_per_K": {"300 K": -112}}, "gap_of_these_bands_eV": 0.41}, "structure": {"cell": {"a": 13.672, "b": 3.939, "c": 9.189, "beta": 116.07}, "sites": [["Ba", "4i", 0.1782, 0, 0.702], ["Cu", "4i", 0.4488, 0, 0.7079], ["Hf", "2a", 0, 0, 0], ["S", "2d", 0, 0.5, 0.5], ["S", "4i", 0.1417, 0, 0.2961], ["S", "4i", 0.3918, 0, 0.0536]], "relaxed_in": "r²SCAN", "starting_structure": "a calculated one, made by putting other elements into a structure from the Materials Project or the Crystallography Open Database and relaxing it with the learned potential PET-OMat"}, "ground_state": {"method": "r²SCAN", "program": "dft", "energy_above_hull_meV_per_atom": 0, "magnetic_order": "none"}, "notes_on_the_results": {"notes": ["The undoped crystal's own electrons and holes change the coefficient by 10 μV/K or more up to 10¹⁹ per cm³ at 600 K and up to 10¹⁹ at 900 K, and the second set's often at heavier doping and lower temperature too. Those values hang on the gap, and on giving electrons and holes the same relaxation time. r²SCAN usually makes a gap too narrow. HSE06 gives these bands a gap of 1.07 eV.", "The bands have a gap of 0.41 eV, against a gap of 0.41 eV without spin–orbit coupling.", "Within 0.3 eV of their bottom, the conduction bands have minima at the zone-boundary point k = (1, 0, 0) (one valley). Here k is in the reciprocal axes of the conventional cell. Valleys with a barrier of under 15 meV between them count as one.", "The values without an axis are for grains of all orientations side by side. In so low a symmetry the axes are the conductivity's principal ones, which are found anew at each doping and temperature. It can conduct under 5% as well along the third as it does at best, so the coefficient there is of little use, and a few carriers of the other sign can set it.", "The highest power factor is sought among the dopings of 10¹⁷ to 10²¹ per cm³ that give the coefficient the carriers' own sign, and leave the Fermi level within 0.5 eV of the gap. At 300 K its coefficient is under 100 μV/K in size, so the carriers' own conduction of heat would leave a poor thermoelectric."]}, "run_times": {"this_property": ["r²SCAN+SOC single point with band energies, 3 runs (10 atoms, 108 k-points): from 19 s (bands at 58 k-points) to 22 s (bands at 117 k-points) on 16 vCPUs (AMD EPYC), summing to 62 s.", "BoltzTraP2, band interpolation and Boltzmann transport (10 atoms, 6 bands, 198 irreducible k-points): 5 s on 4 vCPUs (AMD EPYC).", "BoltzTraP2, band interpolation and search for valleys (10 atoms, 6 bands, 198 irreducible k-points): 4 s on 4 vCPUs (AMD EPYC).", "Together these used 17 vCPU-minutes."]}}